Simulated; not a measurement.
{"formula": "VMoSe4", "space_group": "P-6m2", "property": "a calculation that gave no result", "of": {"calculation": "a fit to the energies of spin orders", "settings": {"transition": "Curie"}}, "method": {"name": "a fit to the energies of spin orders, for the crystal as relaxed in r²SCAN+rVV10", "program": "The DFT code for the ground state"}, "notes": ["The remaining notes are on the crystal's structure and ground state.", "r²SCAN+rVV10 can choose the wrong magnetic order, or give one to a crystal that really has none."], "caution": "The crystal's structure or ground state is in some doubt; see the notes after the results.", "structure": {"cell": {"a": 3.318, "c": 12.968}, "sites": [["V", "1a", 0, 0, 0], ["Mo", "1d", "1/3", "2/3", 0.5], ["Se", "2g", 0, 0, 0.3725], ["Se", "2h", "1/3", "2/3", 0.1223]], "relaxed_in": "r²SCAN+rVV10", "starting_structure": "a calculated one from the Open Quantum Materials Database"}, "ground_state": {"method": "r²SCAN+rVV10", "program": "dft", "energy_above_hull_meV_per_atom": 3, "magnetic_order": "ferromagnetic", "kind_of_order_is_decided_in_this_method": false}, "notes_on_the_results": {"notes": ["The calculation in r²SCAN+rVV10 gave no ordering temperature. The couplings were to be fitted to the energies of collinear orders. 14 runs were made, in cells of up to 24 atoms, of which 6 are left out, for moments that changed their sizes or directions. The k-meshes have 40 to 162 points. That leaves too few to fix the couplings, so there are no values. Spins that turn over or change size with their order don't follow a Heisenberg model.", "The remaining notes are on the crystal's structure and ground state.", "The magnetic order is undecided, since the lowest states are too close to rank with confidence.", "Calculated moments can open a gap as narrow as this crystal's in one that is really a metal, as r²SCAN's do in TaSe₂, though a real gap may also be wider."]}, "run_times": {"this_calculation": ["r²SCAN+rVV10 single point, 8 runs (12 atoms, spin-polarised): from 26 s (162 k-points) to 45 s (80 k-points) on 4 vCPUs (AMD EPYC), summing to 4.9 min.", "r²SCAN+rVV10 single point, 10 runs (24 atoms, spin-polarised): from 13 s (40 k-points) to 29 s (48 k-points) on 16 vCPUs (AMD EPYC), summing to 3.8 min.", "Together these used 80 vCPU-minutes."]}}